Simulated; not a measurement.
{"formula": "Pt2RhSn", "space_group": "P4/mmm", "property": "plasma frequency and Fermi velocity", "method": {"name": "r²SCAN", "program": "Our DFT code and BoltzTraP2 26.3.1", "known_error": "In our tests on 28 metals, its plasma frequencies missed the measured ones by 13% in the median and were mostly too high, most of all in the magnets Fe and FeSn, at 1.7 and 2.6 times the measured."}, "notes": ["BoltzTraP2 interpolated the bands from 292 irreducible k-points. The sums over the Fermi surface are at 300 K, without spin–orbit coupling. The plasma frequency is Drude's, unscreened. All electrons are taken to have one mean free path λ, which isn't calculated. Correlations that make electrons heavier are left out."], "values": {"plasma_frequency_eV": 3.35, "rms_fermi_velocity_1e5_m_per_s": 3.21, "resistivity_times_mean_free_path_1e-16_ohm_m2": 14.9, "lowest_plasma_frequency_eV": 3.2, "highest_plasma_frequency_eV": 3.63, "resistivity_times_mean_free_path_along_best_axis_1e-16_ohm_m2": 12.8, "resistivity_times_mean_free_path_along_worst_axis_1e-16_ohm_m2": 16.3}, "structure": {"cell": {"a": 3.953, "c": 4.057}, "sites": [["Pt", "2e", 0, 0.5, 0.5], ["Rh", "1a", 0, 0, 0], ["Sn", "1c", 0.5, 0.5, 0]], "relaxed_in": "r²SCAN", "starting_structure": "a calculated one from the Open Quantum Materials Database"}, "ground_state": {"method": "r²SCAN", "program": "our DFT code", "energy_above_hull_meV_per_atom": 0, "magnetic_order": "none"}, "repeats": [{"of": "a sum over the Fermi surface", "report": ["Fermi surface at 300 K, on the structure that our DFT code relaxed, by BoltzTraP2 on VASP's bands in r²SCAN without spin–orbit coupling.", "The plasma frequency is 3.20 eV in the ab plane and 3.63 along c, with a root mean square of 3.35. The root-mean-square velocity is 3.20 × 10⁵ m/s. On its own k-mesh and at 300 K, this sum has 0.66 states per eV and atom at the Fermi level.", "With one mean free path for all electrons, the resistivity times that path is 16.3 × 10⁻¹⁶ Ω m² in the ab plane and 12.8 along c, with a harmonic mean of 14.9.", "Each run chooses its own uniform k-mesh, which here has 3,136 points, so part of any difference from another run may be the mesh's."], "run_times": {"this_calculation": ["BoltzTraP2, band interpolation and Boltzmann transport, 2 runs (4 atoms, 6 bands): 5 s (120 irreducible k-points) and 6 s (292 irreducible k-points) on 4 vCPUs (AMD EPYC)."]}}], "notes_on_the_results": {"notes": ["The plasma frequency is 3.20 eV in the ab plane and 3.63 along c, with a root mean square of 3.35. On their own k-mesh, these sums have 0.66 states per eV and atom at the Fermi level.", "The resistivity times λ is 16.3 × 10⁻¹⁶ Ω m² in the ab plane and 12.8 along c, with a harmonic mean of 14.9."]}, "run_times": {"this_property": ["Our DFT code, r²SCAN single point with band energies, 3 runs (4 atoms, 686 k-points): from 12 s (bands at 292 k-points) to 19 s (bands at 320 k-points) on 4 vCPUs (AMD EPYC), summing to 44 s.", "BoltzTraP2, band interpolation and Boltzmann transport, 2 runs (4 atoms, 6 bands): 4 s (120 irreducible k-points) and 4 s (292 irreducible k-points) on 4 vCPUs (Intel Xeon).", "Together these used 3.5 vCPU-minutes."]}}